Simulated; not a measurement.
{"material": "amorphous SiO₂/largely crystalline HfO₂ with an oxide layer of 75% Ba and 25% V", "family": "dipole layers between amorphous silica and largely crystalline hafnia", "design": {"dopant": "V", "codopant": "Ba", "share": 75}, "added_cations_1e14_per_cm2": {"Ba": 5.44, "V": 1.81}, "method": "Learned potentials made this structure. NEP89 quenched the two films, and PET-MAD relaxed them, and then, with every mass set to 25 u, melted the middle of the stack at 5000 K, held it at 3200 K for 4.5 ps, cooled it to 1400 K in 9 ps and then to 100 K, and relaxed it. r²SCAN at 500 eV (PAW, Γ point, dipole correction) then relaxed it for up to 12 steps, towards 0.12 eV/Å. Atoms tagged 0 stayed where the potentials put them, and those tagged 2 moved as one body. The undoped stacks' and crystalline oxides' values were calculated beforehand in the DFT code, with the same PAW files. A threshold shift is the vacuum step of a blank, which is the same stack with a layer of HfO₂, less this stack's.", "check_against_measurements": "This method missed its check: for six elements, differences between mean shifts were 0.32 V off, where 0.25 was allowed and predicting no change gives 0.44. That supports a large change's direction, and not its size. The other quantities are unchecked. No measured shift was compared for Ba. No measured shift was compared for V.", "limits": "There is no silicon channel, gate metal or fixed charge, and the layer was put at the interface by hand. The potentials have no explicit long-range electrostatics. PET-MAD's energies favour large dipoles more than r²SCAN's do, so it probably exaggerates differences between layers. The slab's free faces can set its gap. The melt's height is fixed by an assumed volume for each oxide, which the added thickness mostly repeats.", "note": "This is one small glass. Its step scatters from glass to glass by 0.6 to 1.2 V, depending on the layer, so only the mean of many is a prediction. A state's shares are as the DFT code divides it among the atoms, and another division would give other shares.", "zero_of_the_shifts": "The blank only adds HfO₂ to HfO₂, which should shift nothing, yet its vacuum step lies 0.26 ± 0.05 V from that of the stack with no layer, for an unknown cause. So the zero of these shifts is unsure by about that much, and those from the blank were mostly more negative than the measured ones.", "threshold_shift_of_all_cells_V": {"mean": -1.229, "standard_error": 0.091, "cells": 128, "mean_from_the_stack_with_no_layer": -0.965}, "r2SCAN": {"vacuum_step_hafnia_less_silica_eV": 0.177, "slab_gap_eV": 1.331, "highest_filled_state_shares": {"Si": 0.0, "O": 0.95, "Hf": 0.05, "Ba": 0.0, "V": 0.0}, "lowest_empty_state_shares": {"Si": 0.02, "O": 0.29, "Hf": 0.0, "Ba": 0.0, "V": 0.69}, "threshold_shift_V": -1.871, "largest_force_left_eV_per_angstrom": 0.109, "dopants": {"Ba": {"effective_coordination_number": 4.86, "oxygen_bond_angstrom": 2.657, "share_of_its_oxygens_on_Si": 0.55, "share_of_its_oxygens_on_Hf": 0.45}, "V": {"effective_coordination_number": 4.07, "oxygen_bond_angstrom": 1.741, "share_of_its_oxygens_on_Si": 0.33, "share_of_its_oxygens_on_Hf": 0.44}}, "Si_O_Si_bridges": 40, "oxygens_on_one_Si": 16, "O_O_bonds": 0}, "structure_from_the_learned_potentials": {"cell_angstrom": [10.5, 10.5, 30.0], "elements": "Si O O O O O Si O O O O O Si Si O Si O O O Si O O O Si O Si Si Si O O Si Si O Si Si Si O O O Si Si O Si O O Si O O O O O Si O Si O O O O Si O Si O Si O O O O O O O O O O O O O O O Hf Hf O O O O O Hf Hf Hf Hf O O O O O O O Hf O Hf Hf O Hf O Hf Hf O O O O O Hf O O O O O O Hf O O O Hf O O Hf Hf O Hf O O Hf O Hf Hf O Hf O O O O O O Hf Hf Ba O Ba Ba O Ba O V O O O O V O Ba O O Ba O", "tags": "1101111100111111100001001000011101100010000010000010101010100010111001111112221212212121112122112122222122211121121221121211111222122122111222111111111111111111111", "positions_angstrom": [[2.002, 0.239, 13.225], [9.436, 2.751, 12.908], [5.498, 1.942, 7.887], [5.462, 8.384, 12.024], [7.017, 8.204, 14.149], [3.709, 7.316, 10.318], [2.446, 6.674, 9.519], [2.054, 0.538, 18.963], [8.62, 5.064, 6.787], [3.021, 6.167, 8.093], [3.34, 0.876, 12.527], [7.743, 6.917, 11.898], [4.818, 8.484, 10.551], [6.501, 7.436, 12.856], [3.747, 4.373, 13.774], [8.982, 2.589, 14.498], [9.837, 5.476, 11.342], [2.45, 4.68, 5.884], [6.457, 4.384, 8.116], [3.416, 8.642, 6.348], [3.221, 0.674, 7.527], [8.253, 5.966, 9.318], [1.993, 8.897, 7.144], [6.089, 3.212, 7.064], [7.779, 3.665, 14.785], [8.752, 9.887, 7.409], [2.376, 6.126, 6.578], [6.188, 8.374, 7.899], [5.011, 3.895, 6.061], [3.75, 1.836, 10.019], [0.882, 5.131, 11.612], [4.292, 0.812, 11.208], [9.232, 0.253, 6.109], [8.24, 5.623, 10.922], [2.455, 1.844, 19.829], [0.744, 7.982, 7.67], [3.233, 3.182, 7.879], [9.786, 8.64, 7.581], [1.16, 7.626, 9.219], [7.53, 5.58, 7.903], [8.826, 3.444, 6.688], [0.48, 1.343, 7.727], [0.002, 1.269, 6.167], [3.533, 9.895, 5.317], [1.945, 5.431, 10.416], [3.462, 3.5, 6.28], [7.404, 2.807, 6.217], [4.726, 8.61, 7.281], [8.807, 0.345, 8.728], [3.287, 2.171, 5.373], [5.269, 5.22, 15.79], [3.953, 1.818, 8.428], [0.756, 0.888, 12.402], [2.821, 0.724, 5.92], [1.119, 3.551, 11.903], [9.991, 2.781, 5.76], [5.698, 1.323, 11.694], [9.069, 2.975, 8.23], [4.535, 5.608, 14.406], [6.768, 6.92, 7.481], [9.789, 1.638, 8.787], [0.836, 6.633, 6.74], [0.08, 2.267, 11.878], [7.237, 9.408, 7.235], [4.076, 9.895, 10.452], [10.176, 1.964, 10.328], [10.225, 3.059, 15.539], [3.229, 7.18, 5.667], [1.272, 0.677, 5.406], [7.335, 4.397, 11.255], [5.651, 6.088, 13.27], [6.043, 8.428, 9.502], [0.965, 5.277, 20.97], [7.998, 5.158, 17.162], [8.98, 1.825, 21.019], [10.062, 5.32, 24.633], [2.005, 5.326, 24.672], [7.573, 3.578, 22.864], [10.32, 0.081, 20.571], [0.857, 0.07, 24.253], [8.105, 2.422, 17.228], [10.1, 3.57, 22.676], [2.006, 8.819, 24.673], [9.461, 0.507, 18.855], [4.807, 5.332, 24.614], [7.803, 1.688, 19.178], [3.438, 8.825, 23.138], [10.216, 3.678, 20.607], [9.604, 3.958, 17.309], [3.611, 8.77, 20.981], [4.808, 1.831, 24.616], [6.087, 3.81, 18.604], [10.099, 7.072, 22.677], [4.848, 7.077, 22.656], [1.055, 2.072, 20.661], [6.208, 1.89, 20.569], [8.69, 5.328, 23.16], [3.506, 6.909, 19.032], [8.69, 1.828, 23.16], [0.858, 7.072, 24.255], [7.575, 7.08, 22.865], [6.098, 0.08, 24.248], [4.807, 8.829, 24.612], [2.258, 5.275, 19.478], [0.859, 3.571, 24.255], [2.319, 0.072, 22.855], [4.847, 3.575, 22.66], [1.968, 0.606, 14.763], [8.9, 5.476, 20.985], [3.657, 5.208, 20.965], [6.1, 3.579, 24.248], [8.747, 3.682, 19.231], [6.187, 8.691, 20.818], [7.247, 5.33, 24.677], [1.043, 6.866, 19.056], [2.322, 3.575, 22.858], [10.062, 8.828, 24.632], [2.535, 8.773, 19.118], [8.6, 1.049, 14.689], [2.009, 1.821, 24.672], [1.016, 8.952, 20.48], [6.1, 7.079, 24.245], [6.221, 6.867, 18.841], [9.098, 7.005, 18.883], [5.028, 7.089, 20.503], [7.517, 5.461, 19.273], [4.315, 9.602, 18.694], [3.439, 1.824, 23.141], [7.25, 1.831, 24.683], [7.571, 0.081, 22.866], [5.059, 3.527, 20.437], [7.247, 8.831, 24.678], [3.438, 5.327, 23.14], [5.273, 10.328, 20.366], [2.319, 7.075, 22.853], [8.689, 8.83, 23.159], [9.103, 8.908, 21.044], [0.681, 4.005, 18.63], [3.67, 1.628, 20.921], [4.846, 0.078, 22.659], [10.067, 1.822, 24.629], [10.098, 0.068, 22.673], [10.222, 7.21, 20.616], [6.484, 3.63, 16.497], [4.995, 4.003, 11.442], [1.084, 8.628, 17.478], [8.899, 6.282, 14.613], [6.267, 0.494, 14.039], [3.464, 6.919, 14.522], [2.902, 2.85, 15.677], [2.145, 9.089, 12.944], [10.33, 7.356, 17.519], [0.06, 5.863, 16.671], [5.333, 2.206, 15.863], [9.165, 8.171, 16.577], [0.846, 7.826, 14.835], [1.979, 7.522, 13.76], [6.166, 5.225, 20.788], [10.356, 0.122, 16.385], [3.144, 3.249, 19.168], [1.309, 6.161, 12.824], [6.462, 8.678, 17.299], [6.694, 0.113, 18.852]]}, "structure_after_r2SCAN": {"cell_angstrom": [10.5, 10.5, 30.0], "elements": "Si O O O O O Si O O O O O Si Si O Si O O O Si O O O Si O Si Si Si O O Si Si O Si Si Si O O O Si Si O Si O O Si O O O O O Si O Si O O O O Si O Si O Si O O O O O O O O O O O O O O O Hf Hf O O O O O Hf Hf Hf Hf O O O O O O O Hf O Hf Hf O Hf O Hf Hf O O O O O Hf O O O O O O Hf O O O Hf O O Hf Hf O Hf O O Hf O Hf Hf O Hf O O O O O O Hf Hf Ba O Ba Ba O Ba O V O O O O V O Ba O O Ba O", "tags": "1101111100111111100001001000011101100010000010000010101010100010111001111112221212212121112122112122222122211121121221121211111222122122111222111111111111111111111", "positions_angstrom": [[2.114, -0.009, 13.136], [9.558, 2.468, 12.835], [5.498, 1.942, 7.887], [5.492, 8.199, 12.018], [7.022, 7.912, 14.155], [3.7, 7.191, 10.347], [2.424, 6.616, 9.52], [2.095, 0.038, 18.681], [8.62, 5.064, 6.787], [3.021, 6.167, 8.093], [3.476, 0.687, 12.535], [7.764, 6.738, 11.853], [4.82, 8.35, 10.562], [6.52, 7.209, 12.827], [3.81, 4.098, 13.698], [9.06, 2.161, 14.378], [9.901, 5.336, 11.328], [2.45, 4.68, 5.884], [6.457, 4.384, 8.116], [3.416, 8.642, 6.348], [3.221, 0.674, 7.527], [8.282, 5.923, 9.305], [1.993, 8.897, 7.144], [6.089, 3.212, 7.064], [7.826, 3.205, 14.643], [8.752, 9.887, 7.409], [2.376, 6.126, 6.578], [6.188, 8.374, 7.899], [5.011, 3.895, 6.061], [3.764, 1.727, 10.015], [0.948, 4.959, 11.55], [4.349, 0.668, 11.165], [9.232, 0.253, 6.109], [8.313, 5.482, 10.883], [2.472, 1.303, 19.606], [0.744, 7.982, 7.67], [3.233, 3.182, 7.879], [9.786, 8.64, 7.581], [1.166, 7.61, 9.218], [7.53, 5.58, 7.903], [8.826, 3.444, 6.688], [0.48, 1.343, 7.727], [0.002, 1.269, 6.167], [3.533, 9.895, 5.317], [1.9, 5.301, 10.282], [3.462, 3.5, 6.28], [7.404, 2.807, 6.217], [4.726, 8.61, 7.281], [8.807, 0.345, 8.728], [3.287, 2.171, 5.373], [5.395, 4.906, 15.68], [3.953, 1.818, 8.428], [0.942, 0.679, 12.233], [2.821, 0.724, 5.92], [1.22, 3.393, 11.86], [9.991, 2.781, 5.76], [5.786, 1.141, 11.578], [9.069, 2.975, 8.23], [4.599, 5.319, 14.344], [6.768, 6.92, 7.481], [9.789, 1.638, 8.787], [0.836, 6.633, 6.74], [0.231, 2.075, 11.822], [7.237, 9.408, 7.235], [4.07, 9.756, 10.428], [10.268, 1.894, 10.285], [10.293, 2.594, 15.422], [3.229, 7.18, 5.667], [1.272, 0.677, 5.406], [7.472, 4.206, 11.179], [5.689, 5.835, 13.179], [6.039, 8.352, 9.5], [0.995, 4.724, 20.807], [8.039, 4.681, 17.004], [8.982, 1.289, 20.83], [10.057, 4.773, 24.452], [2.0, 4.779, 24.491], [7.568, 3.031, 22.683], [10.268, -0.479, 20.399], [0.852, -0.477, 24.072], [8.117, 1.946, 17.036], [10.094, 3.022, 22.495], [2.001, 8.272, 24.492], [9.427, -0.033, 18.669], [4.801, 4.785, 24.433], [7.799, 1.19, 19.002], [3.432, 8.277, 22.957], [10.246, 3.135, 20.444], [9.65, 3.486, 17.161], [3.618, 8.236, 20.794], [4.803, 1.284, 24.435], [6.12, 3.293, 18.434], [10.094, 6.525, 22.495], [4.842, 6.529, 22.475], [1.07, 1.529, 20.437], [6.225, 1.383, 20.415], [8.685, 4.78, 22.979], [3.532, 6.369, 18.86], [8.684, 1.28, 22.979], [0.852, 6.525, 24.074], [7.57, 6.532, 22.684], [6.093, -0.467, 24.067], [4.801, 8.282, 24.431], [2.281, 4.746, 19.317], [0.853, 3.024, 24.074], [2.314, -0.475, 22.674], [4.842, 3.028, 22.479], [2.0, 0.296, 14.678], [8.926, 4.946, 20.802], [3.679, 4.669, 20.789], [6.094, 3.032, 24.066], [8.787, 3.162, 19.051], [6.189, 8.182, 20.627], [7.241, 4.782, 24.496], [1.068, 6.334, 18.892], [2.316, 3.028, 22.677], [10.057, 8.281, 24.451], [2.572, 8.243, 18.946], [8.711, 0.609, 14.481], [2.003, 1.274, 24.491], [1.02, 8.455, 20.276], [6.094, 6.532, 24.064], [6.261, 6.338, 18.699], [9.141, 6.482, 18.699], [5.05, 6.563, 20.336], [7.545, 4.939, 19.136], [4.333, 9.075, 18.51], [3.433, 1.277, 22.96], [7.244, 1.284, 24.501], [7.566, -0.466, 22.685], [5.073, 3.004, 20.283], [7.241, 8.284, 24.497], [3.432, 4.78, 22.959], [5.276, 9.818, 20.195], [2.313, 6.528, 22.672], [8.684, 8.283, 22.978], [9.099, 8.354, 20.849], [0.724, 3.501, 18.44], [3.668, 1.064, 20.714], [4.841, -0.47, 22.478], [10.061, 1.274, 24.448], [10.092, -0.479, 22.492], [10.255, 6.684, 20.447], [6.53, 3.203, 16.368], [5.152, 3.766, 11.435], [1.126, 8.103, 17.312], [8.874, 5.852, 14.515], [6.328, 0.171, 13.943], [3.556, 6.652, 14.503], [2.905, 2.51, 15.626], [2.291, 8.849, 12.839], [10.37, 6.853, 17.358], [0.102, 5.376, 16.47], [5.321, 1.852, 15.667], [9.204, 7.677, 16.413], [0.935, 7.582, 14.722], [2.11, 7.294, 13.694], [6.196, 4.677, 20.635], [10.424, -0.347, 16.272], [3.172, 2.72, 18.975], [1.464, 5.955, 12.74], [6.507, 8.162, 17.158], [6.664, -0.353, 18.653]]}, "run_times": ["melt and quench of 2 cells with the learned potential PET-MAD, 64 runs (163 atoms): 2,195 to 5,053 s each on 4 vCPUs (AMD EPYC, Intel Xeon).", "r²SCAN relaxation, 128 runs (163 atoms): 127 to 901 s each on 16 vCPUs (AMD EPYC, Intel Xeon).", "HSE06 single point, 4 runs (163 atoms): 440 to 866 s each on 16 vCPUs (AMD EPYC, Intel Xeon)."]}